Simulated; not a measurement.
{"material": "ZrN on InAlAs₂(001)", "family": "semiconductors under one contact", "design": {"semiconductor": "InAlAs2", "face": "(001)", "contact": "ZrN"}, "name": "ZrN on InAlAs₂(001)", "semiconductor": "InAlAs2", "semiconductor_face": "(001)", "contact": "ZrN", "contact_structure": "rock salt", "contact_space_group": "Fm-3m", "spin": "none, so any magnetic order is left out", "terminating_element": null, "segregated_element": null, "method": "Periodic cells of alternating semiconductor and contact, each with two interfaces and its own orientation of the contact, which takes the strain. The learned potential PET-MAD chose each cell's endings and arrangement. Our DFT code then relaxed all but the semiconductor's middle in r²SCAN (PAW, 480 eV). A barrier joins r²SCAN's Fermi level to the bulk's HSE06 band edges through the electrostatic potential in that middle, with spin–orbit coupling in the valence edge. It and the interface energy are means of the cell's two interfaces. The interface energy is against the bulk semiconductor and the strained contact, whose strain energy is the learned potential's, at the chemical potentials given, which are in the middle of any range that is left free, and against the pure element for any added atoms. That with no reservoir has each cell at the potentials that favour it least, of those that the two crystals allow with the difference between the two mixed elements held as given. A relaxation has settled once its forces are under 0.12 eV/Å and the next step promises under 0.03 eV, or once they are under 0.35 eV/Å and two steps have gained under 0.03 eV.", "check_against_measurements": {"summary": "The calculated electron barriers were compared with 84 published values, for cleanly laid metals and a few silicides on 16 semiconductors, and their difference between two semiconductors under one contact was 0.42 eV off (root mean square), or 0.38 eV without two partly finished cases. Diamond, SiC, GaN and ZnO were then set aside, as their barriers had been 0.6 to 1.2 eV off in separate checks of changing the contact, and on the other eleven it was 0.30 eV off, against 0.58 eV for predicting none, with barriers that were 0.16 eV too low on average, and nearly 0.4 eV on ZnS, ZnTe and CdTe. The difference between two contacts on one III–V crystal was worse than predicting none, and so was that between two nitrides or other such compounds on Si or Ge. On Ge, counting a later comparison, six of the seven contacts that were calculated under 0.35 eV measure 0.49 to 0.60. The ordered alloys, InAs, GaSb, AlSb, AlP, BP, BAs, BeTe, CdSe, the polar faces of CdS, compound contacts on any of these but Si and Ge, hole barriers, interface energies and the effect of changing the face are unchecked.", "properties": {"electron barrier": {"bar": "missed, with an error in a change of 0.42 eV, against a bar of 0.40 and 1.50 for predicting no change, once two partly finished cases are counted", "least_change_taken_as_resolved": "0.45 eV"}}, "failed": {"a barrier's change between two contacts on one III–V crystal": "an error in a change of 0.22 eV, against a bar of 0.40 and 0.17 for predicting no change", "a barrier's change between two nitrides or other such compounds on Si or Ge": "an error in a change of 0.36 eV, against a bar of 0.40 and 0.26 for predicting no change"}}, "notes": ["arsenic's chemical potential is against its layers as r²SCAN relaxed them, which lie much further apart than in grey arsenic", "every interface is clean and at 0 K; the search lets the outer 3 to 4 Å of each crystal mix, which for a reactive metal can take up most or all of the contact, as that may be only 11 Å thick", "the search is short and can miss the lowest arrangement, and the barriers have no image lowering or band bending", "the k-mesh is shifted to leave out the zone's centre, so states at a band's very edge aren't sampled; a negative barrier means that the Fermi level lies in the band, and its size is rough", "VASP supplied the band edges' small steps from the k-mesh to the true extrema, and the spin–orbit shift", "the two mixed elements' chemical potentials differ as the energies of formation of InAs and AlAs do, or as nearly as the contact allows", "InAlAs₂ is an ordered crystal, which stands for the alloy with equal parts"], "caution": "Some of these results are doubtful; see the notes after them.", "electron_barrier_eV": 0.41, "hole_barrier_eV": 0.95, "hse06_band_gap_eV": 1.36, "interface_energy_J_per_m2": 1.54, "interface_energy_with_no_reservoir_J_per_m2": 1.87, "values_are": "means over the cells", "cells_without_a_result": 0, "barrier_standard_error_eV": 0.16, "barrier_standard_error_is": "from the difference between a cell's two interfaces", "chemical_potentials_against_the_elements_eV": {"In": -0.37, "Al": -0.85, "As": -0.37, "Zr": -1.94, "N": -1.94}, "cells": [{"contact_face": "(100)", "contact_strains_percent": [1.3, 1.3], "area_angstrom2": 86.3, "formula": "Al20As41In18N46Zr48", "electron_barrier_eV": 0.47, "hole_barrier_eV": 0.89, "interface_energy_J_per_m2": 1.55, "rough_electron_barriers_at_the_semiconductors_upper_and_lower_faces_from_the_field_in_its_middle_eV": [0.64, 0.3], "depth_of_the_deepest_atom_whose_bonding_differs_from_the_bulks_angstrom": 4.7, "k_mesh": [4, 4, 1], "largest_force_eV_per_angstrom": 0.063, "relaxation_settled": true, "thickest_mixed_layer_angstrom": 0.0, "contact_atoms": 94, "contact_atoms_over_3.6_angstrom_from_the_semiconductors": 65, "structure_from_the_learned_potential": {"lattice_angstrom": [[4.156, 8.311, 0.0], [-8.311, 4.156, 0.0], [3.3, 3.117, 37.768]], "species": ["N", "N", "N", "N", "N", "Zr", "Zr", "Zr", "N", "Zr", "Zr", "Zr", "N", "N", "Zr", "Zr", "N", "Zr", "Zr", "N", "Zr", "N", "Zr", "N", "N", "Zr", "N", "Zr", "Zr", "Zr", "As", "As", "As", "As", "As", "In", "In", "In", "Al", "Al", "Al", "Al", "Al", "As", "As", "As", "As", "As", "In", "In", "In", "In", "In", "As", "As", "As", "As", "As", "Al", "Al", "Al", "Al", "Al", "As", "As", "As", "As", "As", "In", "In", "In", "In", "In", "As", "As", "As", "As", "As", "Al", "Al", "Al", "Al", "Al", "As", "As", "As", "As", "As", "In", "In", "In", "In", "In", "As", "As", "As", "As", "As", "Al", "Al", "Al", "Al", "Al", "As", "As", "As", "As", "As", "As", "Zr", "Zr", "N", "N", "Zr", "N", "N", "Zr", "Zr", "Zr", "N", "Zr", "N", "N", "Zr", "N", "Zr", "Zr", "N", "Zr", "Zr", "Zr", "N", "N", "N", "Zr", "Zr", "N", "N", "N", "Zr", "N", "N", "N", "N", "N", "N", "N", "N", "N", "Zr", "Zr", "Zr", "Zr", "Zr", "Zr", "Zr", "Zr", "N", "N", "N", "N", "N", "N", "N", "N", "Zr", "Zr", "Zr", "Zr", "Zr", "Zr", "Zr", "Zr"], "cartesian_positions_angstrom": [[-0.319, 1.245, -13.95], [-5.542, 6.423, -13.945], [0.71, 8.518, -13.913], [-1.372, 4.353, -13.953], [-4.503, 3.307, -13.926], [-2.431, 2.266, -14.028], [0.705, 3.323, -14.034], [-3.452, 5.39, -14.031], [1.745, 5.395, -13.936], [2.784, 7.478, -14.016], [-6.581, 4.324, -14.005], [-4.476, 8.522, -14.015], [-3.46, 10.587, -13.907], [-2.436, 7.462, -13.883], [-0.347, 6.465, -13.945], [-1.39, 9.527, -13.92], [-3.489, 5.329, -11.793], [-1.389, 4.193, -11.8], [-4.491, 3.449, -11.741], [0.742, 3.296, -11.762], [0.938, 8.601, -11.721], [-2.354, 2.291, -11.754], [-0.258, 1.296, -11.706], [-4.552, 8.489, -11.756], [2.818, 7.545, -11.753], [1.841, 5.292, -11.765], [-6.586, 4.394, -11.681], [-5.589, 6.409, -11.772], [-2.697, 7.357, -11.642], [-3.586, 10.699, -11.649], [-0.364, 6.41, -10.833], [-1.42, 9.538, -10.716], [-0.632, 1.919, -8.814], [-3.927, 6.517, -8.902], [-4.536, 10.401, -8.82], [1.068, 6.156, -8.523], [-3.657, 1.984, -8.783], [-6.398, 6.303, -8.174], [-4.027, 4.352, -7.547], [-4.127, 8.466, -7.349], [-0.207, -0.091, -7.353], [-0.166, 4.078, -7.365], [0.05, 8.241, -7.169], [-6.238, 4.219, -6.152], [-6.266, 8.246, -5.969], [2.067, 8.307, -5.796], [-2.145, 4.185, -5.932], [-2.088, 8.332, -5.942], [-2.078, 10.389, -4.298], [-6.233, 6.233, -4.298], [2.078, 6.233, -4.298], [-2.078, 2.078, -4.298], [-2.078, 6.233, -4.298], [-4.156, 2.078, -2.695], [-4.156, 6.233, -2.695], [-4.156, 10.389, -2.695], [0.0, 2.078, -2.695], [0.0, 6.233, -2.695], [-4.156, 4.156, -1.348], [-4.156, 8.311, -1.348], [0.0, 0.0, -1.348], [0.0, 4.156, -1.348], [0.0, 8.311, -1.348], [-6.233, 4.156, 0.0], [-6.233, 8.311, 0.0], [2.078, 8.311, 0.0], [-2.078, 4.156, 0.0], [-2.078, 8.311, 0.0], [-2.078, 10.389, 1.603], [-6.233, 6.233, 1.603], [2.078, 6.233, 1.603], [-2.078, 2.078, 1.603], [-2.078, 6.233, 1.603], [-4.156, 2.078, 3.206], [-4.156, 6.233, 3.206], [-4.156, 10.389, 3.206], [0.0, 2.078, 3.206], [0.0, 6.233, 3.206], [-4.156, 4.156, 4.554], [-4.156, 8.311, 4.554], [0.0, 0.0, 4.554], [0.0, 4.156, 4.554], [0.0, 8.311, 4.554], [-6.249, 4.118, 5.901], [-6.232, 8.338, 5.884], [2.083, 8.319, 5.913], [-2.08, 4.097, 5.905], [-2.069, 8.342, 5.906], [-6.343, 6.239, 7.432], [-2.037, 6.217, 7.432], [2.212, 6.244, 7.514], [-2.062, 10.391, 7.574], [-2.17, 2.045, 7.581], [-4.2, 6.164, 8.896], [0.08, 6.255, 9.013], [-0.054, 2.079, 9.126], [-4.088, 10.337, 9.249], [-4.21, 2.109, 9.3], [-4.153, 8.087, 10.374], [-0.053, 4.223, 10.384], [-0.056, 8.219, 10.486], [-4.216, 4.329, 10.524], [-8.204, 4.188, 10.549], [-6.288, 7.937, 11.702], [-2.077, 4.868, 11.774], [2.088, 8.433, 11.789], [-2.171, 7.426, 11.829], [-6.175, 4.44, 12.038], [2.422, 6.099, 12.512], [-6.364, 6.431, 14.317], [-5.376, 3.327, 14.561], [-3.316, 2.3, 14.613], [-0.156, 3.296, 14.626], [-2.226, 4.354, 14.601], [-4.27, 5.425, 14.645], [-2.248, 9.594, 14.646], [-1.269, 1.201, 14.628], [-3.226, 7.47, 14.618], [0.863, 5.375, 14.636], [-7.548, 4.329, 14.722], [-4.282, 10.584, 14.674], [-1.132, 6.404, 14.729], [-5.272, 8.412, 14.751], [-0.168, 8.52, 14.702], [1.867, 7.552, 14.852], [-4.332, 5.399, 16.906], [-0.14, 3.29, 16.913], [-5.372, 3.342, 16.826], [-7.427, 4.393, 16.924], [-3.288, 2.316, 16.937], [-5.352, 8.454, 16.929], [-1.216, 1.248, 16.859], [-2.229, 4.357, 16.863], [-3.253, 7.464, 16.848], [-2.24, 9.567, 16.946], [-1.197, 6.408, 16.956], [0.906, 5.378, 16.861], [-0.167, 8.523, 16.863], [-4.331, 10.58, 16.877], [1.915, 7.471, 16.983], [-6.391, 6.419, 16.805], [-2.237, 9.551, 19.23], [-1.195, 6.428, 19.248], [1.921, 7.474, 19.257], [-5.352, 8.506, 19.223], [-4.313, 5.392, 19.226], [-3.274, 2.282, 19.246], [-0.157, 3.314, 19.234], [-7.434, 4.358, 19.229], [-6.395, 6.426, 19.217], [-5.35, 3.323, 19.198], [-2.238, 4.348, 19.214], [-1.199, 1.256, 19.222], [-4.308, 10.586, 19.216], [-3.271, 7.46, 19.205], [-0.166, 8.522, 19.202], [0.875, 5.378, 19.216], [-3.273, 7.468, 21.477], [-2.235, 4.351, 21.546], [0.883, 5.393, 21.471], [-6.389, 6.434, 21.471], [-5.35, 3.317, 21.469], [-0.156, 8.51, 21.465], [-1.197, 1.243, 21.536], [-4.312, 10.589, 21.466], [-7.432, 4.36, 21.511], [-2.238, 9.548, 21.492], [-3.272, 2.283, 21.536], [1.924, 7.477, 21.516], [-5.346, 8.505, 21.492], [-4.309, 5.392, 21.516], [-1.207, 6.424, 21.517], [-0.164, 3.315, 21.535]]}, "structure_relaxed_in_r2scan": {"lattice_angstrom": [[4.156, 8.311, 0.0], [-8.311, 4.156, 0.0], [3.301, 3.2, 37.692]], "species": ["N", "N", "N", "N", "N", "Zr", "Zr", "Zr", "N", "Zr", "Zr", "Zr", "N", "N", "Zr", "Zr", "N", "Zr", "Zr", "N", "Zr", "N", "Zr", "N", "N", "Zr", "N", "Zr", "Zr", "Zr", "As", "As", "As", "As", "As", "In", "In", "In", "Al", "Al", "Al", "Al", "Al", "As", "As", "As", "As", "As", "In", "In", "In", "In", "In", "As", "As", "As", "As", "As", "Al", "Al", "Al", "Al", "Al", "As", "As", "As", "As", "As", "In", "In", "In", "In", "In", "As", "As", "As", "As", "As", "Al", "Al", "Al", "Al", "Al", "As", "As", "As", "As", "As", "In", "In", "In", "In", "In", "As", "As", "As", "As", "As", "Al", "Al", "Al", "Al", "Al", "As", "As", "As", "As", "As", "As", "Zr", "Zr", "N", "N", "Zr", "N", "N", "Zr", "Zr", "Zr", "N", "Zr", "N", "N", "Zr", "N", "Zr", "Zr", "N", "Zr", "Zr", "Zr", "N", "N", "N", "Zr", "Zr", "N", "N", "N", "Zr", "N", "N", "N", "N", "N", "N", "N", "N", "N", "Zr", "Zr", "Zr", "Zr", "Zr", "Zr", "Zr", "Zr", "N", "N", "N", "N", "N", "N", "N", "N", "Zr", "Zr", "Zr", "Zr", "Zr", "Zr", "Zr", "Zr"], "cartesian_positions_angstrom": [[-0.317, 1.172, -13.931], [-5.536, 6.361, -13.955], [0.723, 8.442, -13.884], [-1.372, 4.258, -13.917], [-4.491, 3.241, -13.916], [-2.474, 2.195, -13.986], [0.742, 3.279, -13.988], [-3.425, 5.342, -13.991], [1.764, 5.296, -13.916], [2.782, 7.355, -13.979], [-6.551, 4.203, -13.989], [-4.406, 8.471, -13.966], [-3.45, 10.509, -13.882], [-2.427, 7.385, -13.837], [-0.359, 6.404, -13.904], [-1.396, 9.428, -13.896], [-3.489, 5.251, -11.776], [-1.407, 4.105, -11.761], [-4.502, 3.381, -11.734], [0.661, 3.205, -11.773], [0.955, 8.505, -11.709], [-2.359, 2.187, -11.742], [-0.254, 1.208, -11.704], [-4.526, 8.424, -11.748], [2.827, 7.452, -11.736], [1.864, 5.204, -11.727], [-6.583, 4.316, -11.678], [-5.57, 6.316, -11.747], [-2.705, 7.272, -11.55], [-3.569, 10.626, -11.6], [-0.345, 6.322, -10.812], [-1.367, 9.475, -10.699], [-0.636, 1.941, -8.694], [-4.107, 6.533, -8.915], [-4.469, 10.47, -8.756], [1.128, 6.132, -8.459], [-3.629, 2.13, -8.689], [-6.668, 7.464, -9.2], [-4.215, 4.502, -7.509], [-4.142, 8.454, -7.358], [-0.073, -0.028, -7.31], [-0.141, 3.95, -7.15], [0.083, 8.276, -7.183], [-6.232, 4.183, -6.019], [-6.249, 8.281, -5.898], [2.119, 8.31, -5.807], [-2.228, 4.206, -5.939], [-2.08, 8.313, -5.948], [-2.078, 10.389, -4.298], [-6.233, 6.233, -4.298], [2.078, 6.233, -4.298], [-2.078, 2.078, -4.298], [-2.078, 6.233, -4.298], [-4.156, 2.078, -2.695], [-4.156, 6.233, -2.695], [-4.156, 10.389, -2.695], [0.0, 2.078, -2.695], [0.0, 6.233, -2.695], [-4.156, 4.156, -1.348], [-4.156, 8.311, -1.348], [0.0, 0.0, -1.348], [0.0, 4.156, -1.348], [0.0, 8.311, -1.348], [-6.233, 4.156, 0.0], [-6.233, 8.311, 0.0], [2.078, 8.311, 0.0], [-2.078, 4.156, 0.0], [-2.078, 8.311, 0.0], [-2.078, 10.389, 1.603], [-6.233, 6.233, 1.603], [2.078, 6.233, 1.603], [-2.078, 2.078, 1.603], [-2.078, 6.233, 1.603], [-4.156, 2.078, 3.206], [-4.156, 6.233, 3.206], [-4.156, 10.389, 3.206], [0.0, 2.078, 3.206], [0.0, 6.233, 3.206], [-4.156, 4.156, 4.554], [-4.156, 8.311, 4.554], [0.0, 0.0, 4.554], [0.0, 4.156, 4.554], [0.0, 8.311, 4.554], [-6.25, 4.128, 5.903], [-6.233, 8.339, 5.888], [2.082, 8.317, 5.914], [-2.08, 4.095, 5.903], [-2.07, 8.346, 5.904], [-6.35, 6.245, 7.446], [-2.052, 6.217, 7.425], [2.204, 6.242, 7.522], [-2.062, 10.396, 7.575], [-2.161, 2.042, 7.582], [-4.204, 6.169, 8.893], [0.057, 6.257, 8.996], [-0.061, 2.076, 9.139], [-4.092, 10.346, 9.24], [-4.203, 2.113, 9.284], [-4.163, 8.094, 10.379], [-0.06, 4.24, 10.387], [-0.077, 8.219, 10.473], [-4.231, 4.333, 10.526], [-8.206, 4.183, 10.58], [-6.298, 7.977, 11.696], [-2.086, 4.913, 11.768], [2.045, 8.414, 11.784], [-2.168, 7.458, 11.827], [-6.177, 4.408, 12.03], [2.428, 6.11, 12.489], [-6.359, 6.435, 14.341], [-5.36, 3.335, 14.564], [-3.302, 2.309, 14.633], [-0.148, 3.296, 14.648], [-2.226, 4.349, 14.597], [-4.284, 5.425, 14.666], [-2.244, 9.584, 14.678], [-1.247, 1.207, 14.624], [-3.223, 7.472, 14.6], [0.872, 5.389, 14.62], [-7.535, 4.354, 14.74], [-4.271, 10.582, 14.647], [-1.117, 6.409, 14.737], [-5.266, 8.426, 14.758], [-0.15, 8.529, 14.671], [1.881, 7.561, 14.856], [-4.35, 5.439, 16.906], [-0.092, 3.291, 16.921], [-5.349, 3.337, 16.799], [-7.425, 4.388, 16.926], [-3.279, 2.308, 16.933], [-5.338, 8.46, 16.922], [-1.206, 1.249, 16.833], [-2.238, 4.358, 16.83], [-3.243, 7.47, 16.815], [-2.26, 9.565, 16.948], [-1.183, 6.415, 16.942], [0.908, 5.388, 16.829], [-0.16, 8.518, 16.818], [-4.318, 10.576, 16.837], [1.943, 7.442, 16.954], [-6.383, 6.424, 16.758], [-2.22, 9.562, 19.232], [-1.182, 6.429, 19.238], [1.928, 7.477, 19.247], [-5.358, 8.524, 19.234], [-4.302, 5.378, 19.222], [-3.271, 2.284, 19.243], [-0.149, 3.318, 19.243], [-7.418, 4.363, 19.231], [-6.426, 6.405, 19.18], [-5.281, 3.338, 19.152], [-2.214, 4.315, 19.174], [-1.217, 1.312, 19.181], [-4.285, 10.633, 19.175], [-3.228, 7.409, 19.161], [-0.135, 8.549, 19.164], [0.817, 5.368, 19.182], [-3.269, 7.479, 21.428], [-2.229, 4.347, 21.487], [0.899, 5.385, 21.428], [-6.374, 6.45, 21.436], [-5.336, 3.315, 21.434], [-0.142, 8.52, 21.427], [-1.198, 1.252, 21.475], [-4.31, 10.581, 21.432], [-7.448, 4.33, 21.482], [-2.295, 9.52, 21.45], [-3.267, 2.256, 21.523], [1.975, 7.442, 21.49], [-5.291, 8.535, 21.457], [-4.321, 5.471, 21.494], [-1.205, 6.476, 21.494], [-0.095, 3.308, 21.515]]}}, {"contact_face": "(111)", "contact_strains_percent": [4.6, 0.7], "area_angstrom2": 86.3, "formula": "Al20As40In20N45Zr44", "electron_barrier_eV": 0.36, "hole_barrier_eV": 1.0, "interface_energy_J_per_m2": 1.54, "rough_electron_barriers_at_the_semiconductors_upper_and_lower_faces_from_the_field_in_its_middle_eV": [0.62, 0.1], "k_mesh": [6, 2, 1], "largest_force_eV_per_angstrom": 0.076, "relaxation_settled": true, "thickest_mixed_layer_angstrom": 0.0, "contact_atoms": 89, "contact_atoms_over_3.6_angstrom_from_the_semiconductors": 58, "structure_from_the_learned_potential": {"lattice_angstrom": [[4.156, 4.156, 0.0], [-12.467, 8.311, 0.0], [-3.83, 4.197, 37.298]], "species": ["Zr", "Zr", "Zr", "Zr", "Zr", "Zr", "Zr", "Zr", "Zr", "N", "N", "N", "N", "N", "N", "N", "N", "N", "Zr", "Zr", "Zr", "Zr", "Zr", "Zr", "Zr", "Zr", "As", "As", "As", "As", "As", "In", "In", "In", "In", "In", "As", "As", "As", "As", "As", "Al", "Al", "Al", "Al", "Al", "As", "As", "As", "As", "As", "In", "In", "In", "In", "In", "As", "As", "As", "As", "As", "Al", "Al", "Al", "Al", "Al", "As", "As", "As", "As", "As", "In", "In", "In", "In", "In", "As", "As", "As", "As", "As", "Al", "Al", "Al", "Al", "Al", "As", "As", "As", "As", "As", "In", "In", "In", "In", "In", "As", "As", "As", "As", "As", "Al", "Al", "Al", "Al", "Al", "N", "N", "N", "N", "N", "N", "N", "N", "N", "Zr", "Zr", "Zr", "Zr", "Zr", "Zr", "Zr", "Zr", "Zr", "N", "N", "N", "N", "N", "N", "N", "N", "N", "Zr", "Zr", "Zr", "Zr", "Zr", "Zr", "Zr", "Zr", "Zr", "N", "N", "N", "N", "N", "N", "N", "N", "N", "Zr", "Zr", "Zr", "Zr", "Zr", "Zr", "Zr", "Zr", "Zr", "N", "N", "N", "N", "N", "N", "N", "N", "N"], "cartesian_positions_angstrom": [[-6.326, 7.745, -16.373], [1.503, 4.09, -16.377], [-0.776, 6.369, -16.317], [-4.035, 5.467, -16.314], [-8.539, 10.172, -16.332], [-3.114, 8.715, -16.305], [-1.691, 3.133, -16.299], [0.652, 0.834, -16.296], [-9.581, 6.887, -16.289], [-9.916, 8.815, -15.185], [-2.185, 4.951, -15.058], [-5.459, 4.073, -15.053], [3.335, 3.629, -15.042], [-6.764, 9.578, -15.036], [-4.478, 7.345, -14.999], [1.125, 5.928, -14.988], [-7.731, 6.427, -14.997], [0.195, 2.665, -14.986], [-8.195, 8.276, -13.872], [2.028, 2.243, -13.848], [-5.022, 9.147, -13.84], [-1.199, 1.178, -13.825], [-3.658, 3.625, -13.777], [-2.624, 6.759, -13.79], [-0.277, 4.519, -13.785], [-5.884, 5.966, -13.774], [-10.587, 8.322, -12.176], [-6.47, 8.171, -11.798], [1.665, 4.13, -11.799], [-2.052, 4.224, -11.75], [-6.102, 4.181, -11.742], [-6.235, 10.485, -10.365], [-10.361, 10.22, -10.298], [-2.041, 2.066, -10.168], [-2.031, 6.243, -10.078], [-6.206, 6.23, -10.052], [-8.287, 10.408, -8.712], [-8.384, 6.246, -8.651], [0.064, 2.046, -8.642], [0.058, 6.244, -8.56], [-4.122, 6.26, -8.535], [-8.32, 8.345, -7.298], [-4.136, 4.162, -7.2], [-4.188, 8.358, -7.222], [0.006, -0.014, -7.274], [0.032, 4.123, -7.255], [-10.383, 8.312, -5.934], [-6.243, 4.166, -5.914], [-6.267, 8.312, -5.918], [2.098, 4.148, -5.918], [-2.046, 4.154, -5.909], [-6.233, 10.389, -4.298], [-2.078, 6.233, -4.298], [-6.233, 6.233, -4.298], [-10.389, 10.389, -4.298], [-2.078, 2.078, -4.298], [-8.311, 6.233, -2.695], [0.0, 6.233, -2.695], [-4.156, 6.233, -2.695], [-8.311, 10.389, -2.695], [0.0, 2.078, -2.695], [-8.311, 8.311, -1.348], [-4.156, 4.156, -1.348], [-4.156, 8.311, -1.348], [0.0, 0.0, -1.348], [0.0, 4.156, -1.348], [-10.389, 8.311, 0.0], [-6.233, 4.156, 0.0], [-6.233, 8.311, 0.0], [2.078, 4.156, 0.0], [-2.078, 4.156, 0.0], [-6.233, 10.389, 1.603], [-2.078, 6.233, 1.603], [-6.233, 6.233, 1.603], [-10.389, 10.389, 1.603], [-2.078, 2.078, 1.603], [-8.311, 6.233, 3.206], [0.0, 6.233, 3.206], [-4.156, 6.233, 3.206], [-8.311, 10.389, 3.206], [0.0, 2.078, 3.206], [-8.311, 8.311, 4.554], [-4.156, 4.156, 4.554], [-4.156, 8.311, 4.554], [0.0, 0.0, 4.554], [0.0, 4.156, 4.554], [-10.395, 8.279, 5.903], [-6.233, 4.18, 5.918], [-6.236, 8.289, 5.891], [2.082, 4.185, 5.903], [-2.076, 4.152, 5.921], [-10.327, 10.396, 7.438], [-2.198, 6.25, 7.493], [-6.272, 10.333, 7.511], [-2.034, 2.086, 7.54], [-6.228, 6.256, 7.555], [-0.053, 6.22, 9.073], [-8.369, 6.406, 9.094], [0.121, 1.899, 9.093], [-8.356, 10.264, 9.17], [-4.163, 6.112, 9.224], [-4.192, 8.404, 10.162], [0.19, 4.067, 10.201], [-12.057, 8.068, 10.624], [-8.956, 8.415, 10.838], [-4.504, 3.684, 10.97], [-10.474, 7.393, 11.642], [-4.223, 8.646, 11.987], [0.416, 4.057, 12.003], [-1.679, 6.576, 12.003], [-7.523, 7.854, 12.013], [-0.45, 0.729, 12.029], [-2.912, 3.255, 12.023], [-5.04, 5.297, 12.045], [-9.605, 10.035, 12.063], [-5.648, 7.298, 12.942], [2.327, 3.553, 12.977], [-8.838, 6.424, 12.999], [-0.999, 2.66, 12.952], [-3.073, 5.214, 12.952], [-2.336, 8.308, 13.099], [0.034, 5.955, 13.154], [-11.056, 8.773, 13.228], [-7.902, 9.616, 13.267], [-5.993, 9.128, 14.382], [-6.979, 5.966, 14.365], [-1.418, 4.554, 14.38], [1.861, 5.491, 14.392], [-3.716, 6.844, 14.39], [0.871, 2.29, 14.413], [-8.357, 11.498, 14.466], [-9.209, 8.257, 14.467], [-4.651, 3.609, 14.514], [0.442, 4.089, 15.754], [-0.496, 0.875, 15.771], [-1.864, 6.413, 15.786], [-2.789, 3.206, 15.762], [-4.199, 8.71, 15.737], [-5.085, 5.473, 15.749], [-6.46, 11.024, 15.768], [-7.39, 7.774, 15.767], [-9.707, 10.125, 15.815], [2.293, 3.66, 17.058], [-11.095, 8.716, 17.063], [0.002, 5.968, 17.034], [-0.929, 2.739, 17.037], [-2.317, 8.265, 17.034], [-3.247, 5.033, 17.033], [-8.776, 6.406, 17.053], [-5.54, 7.326, 17.045], [-7.852, 9.642, 17.07], [-1.374, 4.594, 18.35], [1.858, 5.511, 18.336], [-3.699, 6.882, 18.336], [-4.617, 3.665, 18.344], [-6.003, 9.181, 18.341], [-6.928, 5.959, 18.334], [-8.314, 11.502, 18.346], [-9.246, 8.256, 18.353], [0.917, 2.276, 18.338], [0.476, 4.141, 19.65], [-0.463, 0.895, 19.659], [-1.824, 6.442, 19.654], [-2.733, 3.231, 19.645], [-4.173, 8.732, 19.645], [-5.068, 5.501, 19.66], [-6.464, 11.035, 19.675], [-7.384, 7.806, 19.676], [-9.699, 10.091, 19.646]]}, "structure_relaxed_in_r2scan": {"lattice_angstrom": [[4.156, 4.156, 0.0], [-12.467, 8.311, 0.0], [-3.82, 4.138, 37.231]], "species": ["Zr", "Zr", "Zr", "Zr", "Zr", "Zr", "Zr", "Zr", "Zr", "N", "N", "N", "N", "N", "N", "N", "N", "N", "Zr", "Zr", "Zr", "Zr", "Zr", "Zr", "Zr", "Zr", "As", "As", "As", "As", "As", "In", "In", "In", "In", "In", "As", "As", "As", "As", "As", "Al", "Al", "Al", "Al", "Al", "As", "As", "As", "As", "As", "In", "In", "In", "In", "In", "As", "As", "As", "As", "As", "Al", "Al", "Al", "Al", "Al", "As", "As", "As", "As", "As", "In", "In", "In", "In", "In", "As", "As", "As", "As", "As", "Al", "Al", "Al", "Al", "Al", "As", "As", "As", "As", "As", "In", "In", "In", "In", "In", "As", "As", "As", "As", "As", "Al", "Al", "Al", "Al", "Al", "N", "N", "N", "N", "N", "N", "N", "N", "N", "Zr", "Zr", "Zr", "Zr", "Zr", "Zr", "Zr", "Zr", "Zr", "N", "N", "N", "N", "N", "N", "N", "N", "N", "Zr", "Zr", "Zr", "Zr", "Zr", "Zr", "Zr", "Zr", "Zr", "N", "N", "N", "N", "N", "N", "N", "N", "N", "Zr", "Zr", "Zr", "Zr", "Zr", "Zr", "Zr", "Zr", "Zr", "N", "N", "N", "N", "N", "N", "N", "N", "N"], "cartesian_positions_angstrom": [[-6.341, 7.76, -16.286], [1.465, 4.119, -16.281], [-0.814, 6.392, -16.256], [-4.056, 5.502, -16.265], [-8.587, 10.188, -16.276], [-3.148, 8.763, -16.24], [-1.701, 3.162, -16.224], [0.598, 0.844, -16.22], [-9.618, 6.91, -16.226], [-9.956, 8.832, -15.162], [-2.216, 4.964, -15.013], [-5.503, 4.093, -15.035], [3.336, 3.663, -15.044], [-6.796, 9.622, -15.035], [-4.489, 7.379, -14.962], [1.083, 5.969, -14.964], [-7.758, 6.45, -14.988], [0.159, 2.688, -14.961], [-8.194, 8.29, -13.856], [2.021, 2.287, -13.83], [-5.039, 9.204, -13.824], [-1.218, 1.224, -13.781], [-3.702, 3.628, -13.764], [-2.685, 6.756, -13.754], [-0.299, 4.525, -13.766], [-5.912, 5.984, -13.758], [-10.582, 8.35, -12.147], [-6.436, 8.144, -11.795], [1.638, 4.139, -11.78], [-2.064, 4.151, -11.749], [-5.966, 4.146, -11.757], [-6.199, 10.469, -10.406], [-10.384, 10.237, -10.296], [-2.031, 2.035, -10.164], [-2.024, 6.212, -10.132], [-6.181, 6.188, -10.084], [-8.27, 10.394, -8.729], [-8.36, 6.229, -8.653], [0.064, 2.039, -8.6], [0.049, 6.231, -8.555], [-4.105, 6.248, -8.539], [-8.306, 8.332, -7.316], [-4.136, 4.153, -7.214], [-4.177, 8.343, -7.234], [0.018, -0.037, -7.278], [0.033, 4.126, -7.249], [-10.37, 8.307, -5.928], [-6.238, 4.165, -5.907], [-6.258, 8.313, -5.914], [2.106, 4.144, -5.908], [-2.049, 4.151, -5.899], [-6.233, 10.389, -4.298], [-2.078, 6.233, -4.298], [-6.233, 6.233, -4.298], [-10.389, 10.389, -4.298], [-2.078, 2.078, -4.298], [-8.311, 6.233, -2.695], [0.0, 6.233, -2.695], [-4.156, 6.233, -2.695], [-8.311, 10.389, -2.695], [0.0, 2.078, -2.695], [-8.311, 8.311, -1.348], [-4.156, 4.156, -1.348], [-4.156, 8.311, -1.348], [0.0, 0.0, -1.348], [0.0, 4.156, -1.348], [-10.389, 8.311, 0.0], [-6.233, 4.156, 0.0], [-6.233, 8.311, 0.0], [2.078, 4.156, 0.0], [-2.078, 4.156, 0.0], [-6.233, 10.389, 1.603], [-2.078, 6.233, 1.603], [-6.233, 6.233, 1.603], [-10.389, 10.389, 1.603], [-2.078, 2.078, 1.603], [-8.311, 6.233, 3.206], [0.0, 6.233, 3.206], [-4.156, 6.233, 3.206], [-8.311, 10.389, 3.206], [0.0, 2.078, 3.206], [-8.311, 8.311, 4.554], [-4.156, 4.156, 4.554], [-4.156, 8.311, 4.554], [0.0, 0.0, 4.554], [0.0, 4.156, 4.554], [-10.398, 8.284, 5.901], [-6.232, 4.196, 5.909], [-6.237, 8.304, 5.877], [2.08, 4.195, 5.895], [-2.075, 4.162, 5.916], [-10.342, 10.408, 7.441], [-2.206, 6.265, 7.491], [-6.276, 10.336, 7.52], [-2.035, 2.094, 7.546], [-6.218, 6.279, 7.55], [-0.059, 6.222, 9.072], [-8.363, 6.435, 9.087], [0.111, 1.91, 9.109], [-8.369, 10.297, 9.165], [-4.171, 6.155, 9.221], [-4.21, 8.438, 10.174], [0.172, 4.079, 10.221], [-12.037, 8.08, 10.628], [-8.933, 8.44, 10.85], [-4.501, 3.648, 11.007], [-10.454, 7.432, 11.601], [-4.228, 8.656, 11.996], [0.43, 4.055, 12.016], [-1.664, 6.589, 12.016], [-7.508, 7.867, 12.037], [-0.427, 0.726, 12.04], [-2.894, 3.252, 12.035], [-5.032, 5.292, 12.055], [-9.58, 10.051, 12.082], [-5.624, 7.293, 12.953], [2.346, 3.567, 12.968], [-8.823, 6.436, 13.004], [-0.989, 2.674, 12.961], [-3.063, 5.205, 12.96], [-2.327, 8.31, 13.1], [0.044, 5.957, 13.195], [-11.032, 8.777, 13.223], [-7.869, 9.633, 13.274], [-5.971, 9.13, 14.376], [-6.967, 5.958, 14.364], [-1.401, 4.559, 14.357], [1.887, 5.482, 14.379], [-3.71, 6.849, 14.379], [0.899, 2.286, 14.419], [-8.349, 11.504, 14.456], [-9.211, 8.251, 14.454], [-4.645, 3.617, 14.5], [0.457, 4.096, 15.737], [-0.494, 0.856, 15.751], [-1.853, 6.395, 15.79], [-2.755, 3.229, 15.745], [-4.194, 8.727, 15.72], [-5.049, 5.452, 15.742], [-6.444, 11.015, 15.752], [-7.401, 7.774, 15.739], [-9.676, 10.12, 15.798], [2.295, 3.652, 17.062], [-11.108, 8.718, 17.062], [0.012, 5.95, 17.048], [-0.921, 2.708, 17.054], [-2.327, 8.263, 17.037], [-3.258, 5.036, 17.047], [-8.762, 6.4, 17.074], [-5.544, 7.3, 17.048], [-7.842, 9.631, 17.081], [-1.415, 4.568, 18.302], [1.843, 5.494, 18.301], [-3.672, 6.863, 18.308], [-4.608, 3.648, 18.293], [-6.009, 9.167, 18.301], [-6.921, 5.934, 18.307], [-8.312, 11.486, 18.316], [-9.261, 8.23, 18.319], [0.923, 2.29, 18.302], [0.474, 4.118, 19.614], [-0.474, 0.872, 19.614], [-1.834, 6.429, 19.628], [-2.743, 3.203, 19.62], [-4.187, 8.705, 19.593], [-5.09, 5.478, 19.629], [-6.475, 11.012, 19.656], [-7.389, 7.778, 19.642], [-9.718, 10.059, 19.599]]}}], "notes_on_the_results": {"notes": ["the search could add or remove atoms at the chemical potentials given, as if from a reservoir, and the interface energy includes what that gained; had the two crystals been their only source, with pure elements left over or the alloy's proportions shifted, the same cells would give 1.87 J/m², or less if those elements reacted in turn", "along (001) this ordered alloy is a stack of pure planes, and the search tried only three of each face's four endings, so which parent compound's layer meets the contact, and a surplus of up to a plane, may come from that limit or from only a slight preference"]}, "run_times": ["structure search with the learned potential PET-MAD, 6 runs (98 to 230 atoms): 489 to 1,488 s each on 16 vCPUs (AMD EPYC, Intel Xeon).", "r²SCAN relaxation in our DFT code, 2 runs (169 to 173 atoms): 306 to 439 s each on 16 vCPUs (AMD EPYC, Intel Xeon).", "r²SCAN single point in our DFT code (173 atoms): 654 s on 60 vCPUs (Intel Xeon).", "r²SCAN single point in our DFT code (169 atoms): 504 s on 16 vCPUs (AMD EPYC)."]}